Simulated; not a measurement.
{"reaction": "FeCl3 → FeCl2 + Cl", "what": "Loss of Cl from iron trichloride as a radical, in the gas", "about": "Each species is calculated as one uncharged molecule in vacuum, in its lowest form found, whatever its form in a real solid, liquid or vapour. Molecules are chosen to fill series, and some have never been made.", "series": ["Loss of Cl from MCl3 as a radical, in the gas", "Loss of X from FeX3 as a radical, in the gas", "Loss of Cl from FeClₙ as a radical, in the gas"], "method": {"program": "Our DFT code, in Gaussian basis sets, with all electrons and scalar relativity (X2C).", "structures": "Shapes, conformers and spins were searched with the learned potential OrbMol-v2. The lowest few of each spin were then relaxed in PBE0-D3(BJ), which also gave the harmonic vibrations. That used x2c-TZVPPall on C and H, and the energies' basis on other atoms.", "energies": "Single points on those structures, each with a search for lower electronic states, in x2c-TZVPPall (quadruple zeta from K on) with added diffuse functions, and with no counterpoise correction. Open shells are unrestricted, and so is a singlet where that lowers it. Each species has the spin that is lowest in ωB97M-V, which is the main method. ωB97M(2) is a double hybrid. Its second-order term can fail badly for a partly filled d shell, above all in the first row.", "CCSD(T)": "On restricted Hartree–Fock orbitals, in x2c-TZVPPall, plus MP2's change on going to x2c-QZVPPall with added diffuse functions. Hf to Hg instead have cc-pwCVTZ-PP and cc-pwCVQZ-PP, with core potentials. The valence is correlated, with any shells just under it, and the rest is frozen. It isn't extrapolated to a complete basis.", "ωB97M-V in PySCF": "A repeat in a second code, PySCF, on the same structures, in def2-TZVPPD, which has core potentials beyond Kr and otherwise no relativity.", "thermal_terms": "An ideal gas at 1 bar, of rigid rotors with PBE0-D3(BJ)'s unscaled harmonic vibrations. The entropy of modes under about 100 cm⁻¹ is damped by Grimme's formula. Only one conformer counts, so entropies and free energies of floppy molecules are rough. All the methods share these terms, and the spin–orbit shift.", "charges_and_bond_orders": "Intrinsic charges and spin populations come from our DFT code's own form of intrinsic atomic orbitals, and bond orders are Wiberg–Mayer indices in similar orbitals.", "spin_orbit_coupling": "Only degenerate radicals' first-order lowering is counted, from their PBE0 orbitals, or for a free atom from our DFT code's built-in PBE atom."}, "check_against_measurements": "On 30 measured transition metals' bond enthalpies (nearly all to F, Cl or methyl, and none of them to Zr or Hf), ωB97M-V is off by a mean of 18 kJ/mol (4.8%), and passes the marks that were set beforehand. Its changes between like molecules are 23% off, and 47 of the 49 clear ones have the right sign. The other methods' mean errors are PBE0-D3(BJ) 3.7%, r²SCAN-D4 6.2%, ωB97M(2) 5.3%, CCSD(T) 3.8% on 25. CCSD(T)'s leaves out 1 case with a free Cu atom or opposed spins, withheld by a rule made after this check showed that such values can be far off.", "check_of_the_search": "Of 139 random reactions that were searched again, with 2.5 times the effort and other random starts, 0 of 263 species and 2 of 32 saddles came out over 4 kJ/mol lower. The largest fall in a barrier was 41 kJ/mol (13%). The reaction enthalpies moved by a mean of 0.1 kJ/mol (0.04%). That leaves out 1 whose repeat hadn't ended.", "doubts": ["Some of these results are doubtful; see the notes after them."], "products_less_reactants": {"enthalpy_at_298_K_kJ_per_mol": {"ωB97M-V": 210.0, "PBE0-D3(BJ)": 232.8, "r²SCAN-D4": 285.4, "ωB97M(2)": 226.5, "CCSD(T)": 239.4, "ωB97M-V in PySCF": 196.2}, "agreement": "The 6 values agree on its sign. They span 89 kJ/mol, or 42% of ωB97M-V's.", "its_parts_kJ_per_mol": {"ωB97M-V electronic energy": 217.9, "spin–orbit shift": -8.3, "PBE0-D3(BJ) zero-point energy": -3.6, "heating to 298 K": 4.0}, "PBE0-D3(BJ)_entropy_at_298_K_J_per_mol_K": 113, "ωB97M-V_Gibbs_energy_at_1_bar_kJ_per_mol": {"298 K": 176, "500 K": 153, "700 K": 129}, "D3(BJ)_dispersion's_part_of_PBE0's_value_kJ_per_mol": 6.3}, "the_broken_bond_in_PBE0-D3(BJ)": {"ligand": "Cl", "distances_Å": {"Fe–Cl": 2.123}, "bond_order": 0.77, "relaxed_force_constant_N_per_m": 254, "ligand's_intrinsic_charge_e": -0.51, "ligand's_Bader_charge_e": -0.52, "electronic_energy_to_part_the_unrelaxed_fragments_kJ_per_mol": 290, "their_relaxation_afterwards_kJ_per_mol": {"the rest": -49, "the ligand": 0}}, "ceilings_on_the_rate": {"method": "A rough ceiling, as no path was searched: the equilibrium constant, times the rate at which the two products would rejoin if every collision of hard spheres 5 Å across did so, and at most kT/h. A barrier to rejoining, a change of spin or the need to line up makes the real rate lower, perhaps by powers of ten. It's the forward rate alone, in the high-pressure limit, so a small molecule at a reactor's pressure can be far slower, and a surface far faster. The rates aren't checked against measurements, and an error of 10 kJ/mol changes one 8-fold at 300 °C. The methods share their entropies, whose error can be tenfold too, and isn't in the spread.", "200 °C": {"log10_of_the_rate_per_s": {"ωB97M-V": -7.4, "PBE0-D3(BJ)": -9.9, "r²SCAN-D4": -15.7, "ωB97M(2)": -9.2, "CCSD(T)": -10.6}, "spread_across_methods_in_powers_of_ten": 8.3, "in_ωB97M-V": {"set_by": "the products' parting", "ΔH_kJ_per_mol": 212, "log10_of_the_prefactor_of_exp(−ΔH/RT)_per_s": 16.0}}, "300 °C": {"log10_of_the_rate_per_s": {"ωB97M-V": -3.3, "PBE0-D3(BJ)": -5.4, "r²SCAN-D4": -10.2, "ωB97M(2)": -4.8, "CCSD(T)": -6.0}, "spread_across_methods_in_powers_of_ten": 6.9, "in_ωB97M-V": {"set_by": "the products' parting", "ΔH_kJ_per_mol": 212, "log10_of_the_prefactor_of_exp(−ΔH/RT)_per_s": 16.0}}, "400 °C": {"log10_of_the_rate_per_s": {"ωB97M-V": -0.5, "PBE0-D3(BJ)": -2.2, "r²SCAN-D4": -6.3, "ωB97M(2)": -1.7, "CCSD(T)": -2.7}, "spread_across_methods_in_powers_of_ten": 5.8, "in_ωB97M-V": {"set_by": "the products' parting", "ΔH_kJ_per_mol": 213, "log10_of_the_prefactor_of_exp(−ΔH/RT)_per_s": 16.0}}}, "species": [{"species": "FeCl3", "name": "iron trichloride", "formula": "Cl3Fe", "spin": "sextet", "⟨S²⟩_in_ωB97M-V": 8.765, "spins_tried": ["doublet", "quartet", "sextet"], "starts_relaxed": {"by the learned potential": 42, "by DFT, until clearly higher": 15}, "in_PBE0-D3(BJ)": {"bonds_to_the_centre": [{"ligand": "Cl", "count": 3, "distances_Å": {"Fe–Cl": 2.123}, "bond_order": 0.77, "relaxed_force_constant_N_per_m": 254, "ligand's_intrinsic_charge_e": -0.51}], "angles_degrees": {"Cl–Fe–Cl": [120]}, "centre's_charge_e": {"intrinsic": 1.53, "Bader": 1.57}, "centre's_intrinsic_spin_population": 4.08, "dipole_moment_D": 0.0, "highest_filled_level_eV": -9.17, "orbital_gap_eV": 4.22, "zero_point_energy_kJ_per_mol": 9.7, "entropy_at_298_K_J_per_mol_K": 342, "strongest_harmonic_infrared_bands_[cm⁻¹,km/mol]": [[106, 3], [475, 235]], "atoms_Å": "Fe 0.000 0.000 0.000; Cl -1.402 0.910 -1.309; Cl 0.240 0.739 1.976; Cl 1.160 -1.648 -0.668"}}, {"species": "FeCl2", "name": "iron dichloride", "formula": "Cl2Fe", "spin": "quintet", "⟨S²⟩_in_ωB97M-V": 6.01, "spins_tried": ["singlet", "triplet", "quintet"], "starts_relaxed": {"by the learned potential": 22, "by DFT, until clearly higher": 10}, "in_PBE0-D3(BJ)": {"bonds_to_the_centre": [{"ligand": "Cl", "count": 2, "distances_Å": {"Fe–Cl": 2.129}, "bond_order": 0.65, "relaxed_force_constant_N_per_m": 245, "ligand's_intrinsic_charge_e": -0.61}], "angles_degrees": {"Cl–Fe–Cl": [180]}, "centre's_charge_e": {"intrinsic": 1.23, "Bader": 1.25}, "centre's_intrinsic_spin_population": 3.8, "dipole_moment_D": 0.0, "highest_filled_level_eV": -8.35, "orbital_gap_eV": 4.69, "zero_point_energy_kJ_per_mol": 6.1, "entropy_at_298_K_J_per_mol_K": 290, "strongest_harmonic_infrared_bands_[cm⁻¹,km/mol]": [[505, 155]], "atoms_Å": "Fe 0.000 0.000 0.000; Cl 1.991 -0.181 0.731; Cl -1.991 0.181 -0.731"}}, {"species": "Cl", "name": "chlorine atom", "formula": "Cl", "smiles": "[Cl]", "spin": "doublet", "⟨S²⟩_in_ωB97M-V": 0.752}], "notes_on_the_results": {"doubts": ["ωB97M-V's reaction energy is 29 kJ/mol below CCSD(T)'s 247 (both electronic), so the main value is unsure.", "CCSD(T) is unsure for FeCl3, whose T1 diagnostic is 0.046."]}, "run_times": ["search over shapes, conformers and spins, with the learned potential OrbMol-v2, 2 runs (3 to 4 atoms): 15 to 28 s each on 4 vCPUs (AMD EPYC).", "PBE0-D3(BJ) relaxations and vibrations, in our DFT code, 3 runs (1 to 4 atoms): 5 to 1,576 s each on 4 vCPUs (AMD EPYC, Intel Xeon).", "single points in four functionals, with PBE0's charges and bond orders, in our DFT code, 3 runs (1 to 4 atoms): 7 to 102 s each on 4 vCPUs (AMD EPYC, Intel Xeon).", "CCSD(T) in a triple-zeta basis, and MP2 in a quadruple-zeta one, in our DFT code (4 atoms): 103 s on 8 vCPUs (AMD EPYC).", "CCSD(T) in a triple-zeta basis, and MP2 in a quadruple-zeta one, in our DFT code, 2 runs (1 to 3 atoms): 4 to 44 s each on 4 vCPUs (AMD EPYC).", "PBE0-D3(BJ) single points of the two unrelaxed fragments, in our DFT code (3 atoms): 14 s on 4 vCPUs (AMD EPYC)."]}